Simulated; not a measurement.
{"formula": "Ca3Zn2In3", "space_group": "Cmcm", "property": "optical response and colour of a metal", "method": {"name": "r²SCAN", "program": "dft", "known_error": "In our tests on 21 metals, its reflectance near 633 nm missed the measured one by 4 percentage points in the median, but by 19 to 28 in copper, TiN and AuAl₂, and in an earlier test by 38 in VN."}, "notes": ["The spectrum is that of independent particles, without local fields or spin–orbit coupling. The free electrons' damping isn't calculated, but taken as 0.1 eV. The transitions between bands are smeared by 0.1 eV, and their lifetimes, which would smooth peaks and dips, are left out.", "A reflectance is a flat surface's at normal incidence, and the colour is that of its mirror reflection in daylight. They and ε are means over polarisations. The film is free-standing and has that mean ε, and the sunlight is AM1.5G. The sphere is far smaller than the wavelength, and a value for a range is a mean over photon energy. The dip is the lowest clear local minimum from 390 to 750 nm, and its place is only rough.", "The lowest plasmon is taken as the first energy at which ε₁ rises through zero with an ε₂ under 2, or under 5 if that zero is sharp. The strongest peak of energy loss can lie far higher. Over 8 eV ε₁ often grazes zero, so the plasmon can be many eV wide, and another zero could have counted. Its energy hasn't been tested against measurement."], "values": {"unscreened_plasma_energy_of_free_electrons_eV": 3.69, "least_unscreened_plasma_energy_over_polarisations_eV": 2.77, "polarisation_of_plasmon_and_onset": "along a", "lowest_plasmon_eV": 11.13, "interband_onset_eV": null, "reflectance_percent": {"450 nm": 51, "550 nm": 61, "633 nm": 63, "650 nm": 64}, "permittivity_at_633_nm": {"ε1": -8.5, "ε2": 18}, "dip_in_reflectance": {"wavelength_nm": 420, "reflectance_percent": 48}, "interband_ε2": {"0.5 eV": 50, "0.75 eV": 31, "1 eV": 24, "1.25 eV": 27, "1.5 eV": 32, "2 eV": 17, "3 eV": 11, "5 eV": 4.5}, "plasmonic_quality_−ε1/ε2_at_633_nm": 0.47, "colour_CIELAB": {"L*": 82, "a*": -3, "b*": 8, "C*": 8}, "sunlight_absorbed_by_an_opaque_piece_percent": 39, "daylight_through_a_10_nm_film_percent": 27, "width_of_hyperbolic_range_eV": 0.0, "absorption_of_a_small_sphere_in_water_um2_per_um3": {"400 to 700 nm": 21, "700 to 1350 nm": 5.1}, "mean_interband_ε2_from_800_to_2500_nm": 30}, "structure": {"cell": {"a": 4.617, "b": 11.255, "c": 15.73}, "sites": [["Ca", "4c", 0, 0.1364, 0.25], ["Ca", "8f", 0, 0.4148, 0.1085], ["Zn", "8f", 0, 0.2914, 0.6041], ["In", "4c", 0, 0.8458, 0.25], ["In", "8f", 0, 0.1233, 0.0386]], "relaxed_in": "r²SCAN", "starting_structure": "a calculated one from the Alexandria database"}, "ground_state": {"method": "r²SCAN", "program": "dft", "energy_above_hull_meV_per_atom": 27, "magnetic_order": "none"}, "notes_on_the_results": {"notes": ["The free electrons' plasma energy is 3.69 eV (4.6 along a, 2.8 along b and 3.5 along c). The plasmon is given for light polarised along a, where the crystal conducts best. That polarisation's ε₁ first rises through zero at 1.26 eV, but with an ε₂ of 16 that is too damped to count as a plasmon. The lowest zero that is sharp, or has little loss, is the plasmon at 11.13 eV.", "Up to 8 eV, the mean ε₂ of the transitions between bands has a local peak of 32 at 1.5 eV. For light polarised along a, the ε₂ of the transitions between bands is already over 1 at 0.3 eV, the lowest energy that is looked at, so no onset is given. A clear window, in which it stays under 1 just above the plasmon, is looked for only where the plasmon lies under 5 eV.", "At 633 nm, by axis, ε is −4.9 + 16i along a, −7.9 + 21i along b and −13 + 18i along c. Depending on the polarisation, it reflects 57% along a, 62% along b and 68% along c, a contrast of 12 points by the unrounded values.", "The absorption of a small sphere of it in water has no strong, clear peak between 0.5 and 5 eV, but rises to 115 μm² per μm³ by 5 eV. The sphere's plasmon needs ε₁ near −3.5 and a small ε₂.", "From 0.55 eV to 1.26 eV, ε₁ is negative for one polarisation and positive for another, and that is the widest of several such stretches. But to count as hyperbolic it has to be larger in size than ε₂ in both, and no such range is 0.05 eV wide. Within that stretch it comes nearest at 1.15 eV, where ε is −5.3 + 14i along a, 12 + 31i along b and 4.5 + 29i along c."]}, "run_times": {"this_property": ["r²SCAN single point with independent-particle optics (16 atoms, 160 k-points, 40-point k-mesh for the optics, 239 bands, k·p interpolation between the k-points): 48 s on 16 vCPUs (AMD EPYC)."]}}